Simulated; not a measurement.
{"formula": "Ca2GeO4", "space_group": "Pnma", "property": "point defect", "of": {"defect": "La on Ca's site", "site": ["Ca", "4c", 0.2204, 0.25, 0.4922]}, "method": {"name": "HSE06 supercell at one k-point, with the atoms relaxed from where r²SCAN left them after a search in PBEsol, and corrected for its size, with r²SCAN's changes of energy in a larger supercell of 280 atoms", "program": "VASP 6.6.1, with our DFT code for the band gap and the permittivities, and pydefect 0.10.1 for the correction", "known_error": "Twenty donors' levels were 0.13 eV from measured ones on average, but the eight deeper than 0.1 eV were 0.3 off and the worst 1.2; those tests had no larger supercell and no relaxation in the hybrid."}, "notes": ["The remaining notes are on the crystal's structure and ground state.", "The gap in r²SCAN is typically 20 to 30% too narrow, by our tests."], "caution": "Some of these results are doubtful; see the notes after them.", "values": {"host_band_gap_eV": 5.49, "stable_charges": null, "transition_levels": [{"charges": "+1/-1", "above_valence_band_eV": null, "below_conduction_band_eV": null}]}, "structure": {"cell": {"a": 11.388, "b": 6.778, "c": 5.238}, "sites": [["Ca", "4a", 0, 0, 0], ["Ca", "4c", 0.2204, 0.25, 0.4922], ["Ge", "4c", 0.4039, 0.25, 0.9303], ["O", "4c", 0.0461, 0.25, 0.7124], ["O", "4c", 0.4072, 0.25, 0.2634], ["O", "8d", 0.1637, 0.5438, 0.2837]], "relaxed_in": "r²SCAN", "starting_structure": "a measured one from the Crystallography Open Database"}, "ground_state": {"method": "r²SCAN", "program": "our DFT code", "energy_above_hull_meV_per_atom": 0, "magnetic_order": "none"}, "notes_on_the_results": {"notes": ["Charges from +1 to −1 were calculated, in a supercell of 112 atoms whose images lie 12.5 Å apart. There, at one mean-value k-point, away from Γ, VASP relaxed 31 defect structures with PBEsol, and then, with r²SCAN, the best at each charge that the defect held. A relaxation stops, often at its first step in the second functional, once it is predicted to gain under 4 meV more in the first or 8 meV in the second, and that gain is counted. One that runs out of steps may have up to 50 meV left. The size correction (after Kumagai and Oba) uses a static permittivity of 7.6 to 8.1 by axis. Each of two sites of Ca had its own search through the charges. The numbers here are for the site Ca2, on which the defect costs least in r²SCAN, to within 0.05 eV, at a charge of 0.", "VASP then relaxed the perfect cell and three of the defect's structures in HSE06, on the same lattice. The perfect cell's atoms moved by up to 0.01 Å, which gained 0.04 eV, and the defect's structures were given the same moves beforehand. The valence-band top is the perfect cell's highest level, moved by r²SCAN's step from its k-point to the true top. The gap of 5.49 eV is HSE06's by our DFT code on r²SCAN's structure, plus the 0.03 eV by which relaxing widened it at the cell's k-point.", "With r²SCAN, VASP also relaxed the states that are stable or nearly so in a larger supercell, of 280 atoms whose images lie 16.9 Å apart, and corrected them likewise. That changed their energies by 0.00 eV at +1, +0.02 eV at 0 and −0.31 eV at −1. HSE06 wasn't run in that cell, and its energies at those charges are given the same changes.", "As the Fermi level rises through the gap, the defect's charge seems to go from +1 to −1. (+1/−1) isn't settled: at a charge of 0, the study in r²SCAN, with self-interaction taken out, traps its electron, and the hybrid binds it less than that study does, and by under 0.6 eV if at all, starting from a structure from that study. Whatever that state's energy, the charges +1 and −1 cross 4.90 eV above the valence-band top and 0.59 eV below the conduction-band bottom, so the donor level is at least that deep. The charge of −1 may not be stable at all, since the state at a charge of 0 may lie lower.", "Counting from the valence-band top, the study from r²SCAN's energies, in HSE06's gap of 5.46 eV on r²SCAN's structure, has (+1/0) at 4.75 eV; (0/−1) unsettled at 5.09 eV. That study's energy at a charge of 0 isn't plain r²SCAN's, whose self-interaction tends to spread a carrier. The trapped electron's energy is taken from its orbital, as calculated in the same structure without that carrier. Not all of that study's levels are settled.", "At a charge of +1, it has 6 O at 2.32 to 2.49 Å, where Ca had 6 O at 2.30 to 2.46 Å. At a charge of −1, it has 6 O at 2.27 to 2.67 Å, where Ca had 6 O at 2.30 to 2.46 Å, and lies 0.3 Å off the site, and one O atom has moved 1.3 Å off its site.", "The defect's own relaxation in HSE06 gained 0.00 eV at +1 and 0.36 eV at −1. With self-interaction taken out, the study in r²SCAN traps an electron 0.72 eV from the conduction-band bottom, at a charge of 0. Methods can differ by half an eV or more on such a carrier, even on one structure.", "Where La has a partly filled d or f shell, its levels are less sure, since its starting structures and spins come from semilocal functionals, and a hybrid too can misplace such a shell. At a charge of −1 the extra electrons spread widely from each of the search's usual starting structures that settled in PBEsol, whose conduction band lies too low. So four distorted starting structures were relaxed again at a k-point where that band lies 0.62 eV higher. The lowest structure that kept those electrons localised was relaxed in r²SCAN at the usual k-point, and kept them there too.", "The levels on the other site are only for information, and are from r²SCAN's energies in the first supercell, counted from HSE06's valence-band top. On Ca1 it costs 0.72 eV more in mid-gap, and has (+1/−1) at 4.58 eV.", "These further numbers aren't settled. A state at a charge of 0 isn't counted, since a carrier is bound less than in r²SCAN with its self-interaction taken out. If it is counted, then by HSE06's own states, at +1, 0 and −1, the metastable (+1/0) lies 0.03 eV below the conduction-band bottom.", "This La has its usual valence at a charge of +1, so at −1 the last electrons may be trapped on the host's atoms beside it. Only the nearest neighbours are listed, so longer bonds may be left out. An element's sites are numbered in the order in which the structure lists them.", "HSE06 often makes so wide a gap too narrow, by a few tenths of an eV or, in the widest, by over 2 eV, so levels may lie further from one edge or both than is given, and one just inside the true gap may be missed.", "The remaining notes are on the crystal's structure and ground state.", "Learned potentials relaxed some other structures of this formula and put them higher, and DFT didn't calculate them, so one may still be lower."]}, "run_times": {"this_property": ["Our DFT code, r²SCAN single point (28 atoms, 24 k-points): 15 s on 4 vCPUs (AMD EPYC).", "Our DFT code, HSE06 single point with band energies (28 atoms, 18 k-points, bands at 6 k-points): 3.6 min on 16 vCPUs (AMD EPYC).", "Our DFT code, r²SCAN single point with band energies (28 atoms, 64 k-points, bands at 4 k-points): 23 s on 16 vCPUs (AMD EPYC).", "Our DFT code, r²SCAN DFPT Γ-point phonons, permittivity and Born charges with their ground state (28 atoms, 24 k-points, further k-points of its own for the field's response): 71 s on 16 vCPUs (AMD EPYC).", "pydefect, finite-size charge corrections, 46 runs: 2 to 5 s each on 4 vCPUs, summing to 2.2 min.", "Its runs, timed or not, include those on the perfect crystal, and the semilocal search for the defect's structures."]}}